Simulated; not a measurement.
{"material": "amorphous Nb₃₆Ti₃₆Ta₂₈ oxide", "nominal_atomic_percent": {"Nb": 10.84, "O": 69.88, "Ta": 8.43, "Ti": 10.84}, "how_its_cells_were_made": "The learned potential PET-MAD-S 1.6 cooled 6 melts of about 102 atoms (starting temperature 4000 to 4500 K) at 88 to 99 K/ps, with its pressure corrected to DFT's, to 45% of their starting temperature, and then to 300 K in a few ps. VASP, in r²SCAN+rVV10 without spin, then relaxed each glass's atoms and volume at 0 K. Springs kept the hot anions from pairing. So fast a quench leaves more disorder than a real glass has, and the composition may really crystallise or unmix.", "cell": "Number 1 of 6. One cell's values scatter about the glass's.", "atoms_in_the_cell": {"Nb": 11, "O": 72, "Ta": 9, "Ti": 11}, "structure": {"method": "A learned potential's quench, last relaxed in r²SCAN+rVV10 by our DFT code.", "cubic_cell_side_angstrom": 11.227, "positions_angstrom": {"Nb": [[0.54, 8.02, 9.12], [5.85, 3.56, 8.47], [11.21, 0.07, 10.87], [5.51, 6.69, 2.75], [8.49, 9.71, 9.38], [9.02, 4.63, 6.93], [8.63, 7.4, 1.37], [8.14, 10.6, 1.45], [10.47, 9.95, 4.14], [9.95, 5.12, 10.61], [2.24, 11.04, 6.97]], "O": [[2.07, 7.22, 9.66], [0.51, 9.65, 10.09], [7.81, 1.49, 1.47], [2.05, 7.2, 4.27], [10.68, 6.97, 10.15], [4.66, 7.24, 10.28], [9.73, 5.79, 1.56], [8.85, 9.09, 0.19], [2.99, 3.71, 2.55], [0.55, 1.56, 10.04], [4.87, 0.52, 4.44], [8.33, 6.32, 10.88], [4.97, 3.18, 4.72], [4.12, 2.86, 8.93], [4.12, 7.24, 1.78], [10.6, 3.72, 6.51], [2.61, 2.76, 11.21], [5.0, 4.62, 7.1], [11.15, 8.11, 4.97], [8.56, 8.55, 5.04], [5.13, 10.25, 9.06], [5.76, 4.87, 2.05], [7.16, 8.21, 9.3], [6.4, 10.8, 2.67], [2.92, 1.89, 6.3], [5.84, 1.64, 7.22], [3.3, 7.11, 6.51], [10.1, 8.13, 2.56], [0.92, 9.3, 3.09], [9.07, 6.53, 6.86], [9.21, 3.32, 2.94], [3.69, 9.87, 2.48], [1.57, 7.74, 1.31], [6.55, 7.29, 0.94], [0.01, 0.39, 3.69], [8.26, 4.69, 5.14], [7.57, 10.78, 8.24], [4.12, 10.99, 6.79], [9.73, 8.85, 8.24], [2.75, 0.42, 9.1], [5.88, 8.18, 3.97], [0.82, 1.09, 6.99], [0.94, 2.75, 4.51], [6.41, 2.4, 10.12], [2.95, 5.39, 0.26], [5.29, 2.13, 1.98], [7.75, 8.9, 2.33], [4.6, 5.69, 4.18], [1.49, 3.46, 8.28], [0.41, 7.39, 7.22], [0.33, 2.61, 1.67], [1.05, 5.49, 2.27], [9.59, 4.76, 8.86], [10.62, 5.85, 4.1], [4.62, 0.36, 0.41], [2.06, 9.94, 5.39], [9.57, 11.16, 9.87], [8.77, 10.71, 3.54], [6.54, 10.27, 5.87], [2.82, 1.13, 2.93], [7.07, 10.92, 11.15], [7.59, 3.61, 7.57], [1.85, 9.35, 7.78], [2.35, 4.5, 5.94], [6.24, 5.09, 9.51], [10.35, 10.15, 5.94], [7.74, 6.41, 2.96], [0.45, 4.55, 10.92], [9.25, 3.42, 0.12], [9.93, 0.32, 1.16], [1.35, 11.07, 1.0], [3.12, 9.24, 11.15]], "Ta": [[1.77, 4.21, 1.11], [9.07, 5.11, 3.49], [1.18, 3.0, 6.38], [7.13, 9.56, 4.24], [1.79, 8.12, 5.98], [0.58, 7.17, 3.05], [6.46, 6.83, 10.3], [4.51, 0.33, 2.61], [2.37, 2.32, 9.46]], "Ti": [[1.11, 1.68, 3.09], [3.1, 7.18, 0.03], [5.88, 11.0, 7.47], [4.64, 1.74, 5.75], [9.54, 2.33, 1.46], [6.29, 1.45, 0.34], [4.73, 3.69, 2.95], [3.89, 10.59, 10.25], [3.87, 5.44, 5.89], [9.81, 8.15, 6.41], [2.09, 9.53, 1.68]]}}, "density": {"method": "The volume that VASP's r²SCAN+rVV10 gave after the learned potential's quench.", "known_error": "It was 4% from the measured density (root mean square) in 45 oxide glasses and dense films.", "g_per_cm3": 5.08}, "thermal_conductivity": {"method": "Calculated by the harmonic theory of Allen and Feldman, in r²SCAN+rVV10 without spin, by our plane-wave PAW DFT code. That relaxed the cell's atoms again at its volume, to 0.003 eV/Å, and found its force constants by perturbation theory, at 500 eV and Γ. They were interpolated to 4×4×4 wavevectors, with the long-ranged forces of the Born charges. A mode's diffusivity sums its couplings to the others by the heat flux, and we gave that sum's delta function a Gaussian's standard deviation of 1.1 meV, which is four spacings of the lower half of the modes. The modes have Bose–Einstein statistics, and the structure is frozen at every temperature. Anharmonicity, the long free paths of sound waves, any electrons' heat and a film's interfaces are left out.", "known_error": "It usually reads low, and it failed its check on films. For about 55 bulk oxide glasses at room temperature, it gave a median 0.8 of the measured value, and 0.65 to 1.1 for eight in ten. About a quarter of those were measured as diffusivities, which we multiplied by our own heat capacities. For 19 oxide and nitride films the median was 0.8 too, but that range was 0.5 to 1.6, and it predicted the changes between one laboratory's films no better than assuming none. In–Zn and In–Ga–Zn oxides read 0.45 to 0.75, and no oxide of Hf or Zr could be checked. Other temperatures are nearly unchecked, and the cold values can be much lower still, as Si₃N₄'s was at 100 K.", "at_300_k_w_per_m_k": 0.818, "along_x_y_and_z_at_300_k_w_per_m_k": [0.841, 0.812, 0.803], "by_temperature_w_per_m_k": {"100 K": 0.412, "150 K": 0.571, "200 K": 0.682, "250 K": 0.761, "300 K": 0.818, "400 K": 0.893, "500 K": 0.936, "600 K": 0.963}}, "dielectric_response": {"method": "Perturbation theory in r²SCAN+rVV10 by our DFT code, on a shifted 2×2×2 mesh, with the ions' part from the harmonic modes at Γ. One soft mode can dominate that part in a cell.", "known_error": "These weren't themselves checked against measurements. In 356 oxide cells both constants were a median 2% above those of a method in VASP, whose static constant erred by about 25% against measured oxides. That one was 1.6 to 1.8 times too high for five of nine films with much La or Zr, and only 0.4 to 0.6 of the four highest measured constants, those of Nb₂O₅, SrTa₂O₆, LaLuO₃ and a bismuth borate.", "electronic_dielectric_constant": 4.71, "static_dielectric_constant": 26.1, "mean_born_charges_e": {"Nb": 6.52, "O": -2.62, "Ta": 6.59, "Ti": 5.23}}, "run_times": ["r²SCAN+rVV10 relaxation, perturbation theory with a field and Allen–Feldman sums in our DFT code (103 atoms): 636 s on 16 vCPUs (AMD EPYC)."]}